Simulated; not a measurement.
{"formula": "BaSc2O4", "space_group": "Pnma", "property": "elastic stiffness", "method": {"name": "r²SCAN, from the stresses under strains of about 1% with the atoms relaxed, at 0 K", "program": "dft", "known_error": "In our tests of r²SCAN on semiconductors and insulators without moments, the bulk modulus was typically 6% from the measured one (167 crystals), and the shear modulus 4%, mostly too high (57)."}, "notes": ["The constants are the independent ones, in Voigt's notation, with x along a and y in the plane of a and b.", "The first three moduli are a polycrystal's, as Hill's means of Reuss's and Voigt's bounds, and they give the sound speeds and the Debye temperature. The hydrostatic bulk modulus is a single crystal's, in the limit of zero pressure. The minimum conductivity is Cahill's estimate of what vibrations alone would carry in the same solid fully disordered, at high temperature, and isn't the crystal's.", "An elastically stable crystal can still have unstable vibrations.", "The remaining notes are on the crystal's structure and ground state.", "The gap in r²SCAN is typically 20 to 30% too narrow, by our tests."], "structure": {"cell": {"a": 10.053, "b": 3.237, "c": 11.51}, "sites": [["Ba", "4c", 0.2457, 0.25, 0.1534], ["Sc", "4c", 0.0703, 0.25, 0.393], ["Sc", "4c", 0.0767, 0.25, 0.8952], ["O", "4c", 0.0668, 0.25, 0.5724], ["O", "4c", 0.2923, 0.25, 0.8557], ["O", "4c", 0.3916, 0.25, 0.5169], ["O", "4c", 0.4789, 0.25, 0.2835]], "relaxed_in": "r²SCAN", "starting_structure": "a calculated one from the Alexandria database"}, "values": {"bulk_modulus_GPa": 146, "shear_modulus_GPa": 77.4, "young_modulus_GPa": 197, "poisson_ratio": 0.28, "elastically_stable": true, "elastic_constants_GPa": {"C11": 240, "C12": 73.4, "C13": 109, "C22": 303, "C23": 93.8, "C33": 226, "C44": 75.1, "C55": 81.3, "C66": 72.1}, "density_g_per_cm3": 5.17, "hydrostatic_bulk_modulus_GPa": 146, "bulk_modulus_bounds_GPa": [146, 147], "shear_modulus_bounds_GPa": [76.2, 78.6], "universal_anisotropy_index": 0.16, "bulk_over_shear_modulus": 1.89, "young_moduli_along_x_y_z_GPa": [185, 260, 164], "linear_compressibilities_along_x_y_z_per_TPa": [2.47, 1.95, 2.43], "longitudinal_sound_speed_km_per_s": 6.95, "transverse_sound_speed_km_per_s": 3.87, "mean_sound_speed_km_per_s": 4.31, "debye_temperature_K": 541, "minimum_lattice_thermal_conductivity_W_per_m_K": 1.5}, "ground_state": {"method": "r²SCAN", "program": "dft", "energy_above_hull_meV_per_atom": 50, "magnetic_order": "none"}, "notes_on_the_results": {"notes": ["The remaining notes are on the crystal's structure and ground state.", "Another structure of this formula, a measured one (COD 1001251) in space group C2/c, lies 50 meV per atom below the crystal."]}, "run_times": {"this_property": ["r²SCAN relaxation in a fixed cell for the elastic constants, 7 runs (28 atoms, 60 k-points): from 14 s (2 steps) to 27 s (5 steps) on 16 vCPUs, summing to 2.6 min."]}}